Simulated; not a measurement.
{"formula": "K2Hg2Te2Se", "space_group": "C2/m", "property": "relaxed structure and formation energy", "method": {"name": "r²SCAN+rVV10", "program": "dft"}, "notes": ["The values with spin–orbit coupling rest on a further run, with no atom moved. All the others leave it out.", "The hull is built from a list of measured and predicted phases of these elements, in the same method. Most of those were relaxed by a learned potential and then loosely by DFT, which in a few left the potential's cell as it was.", "Our list of phases has no other structure of this formula, so none was compared.", "Without spin–orbit coupling, a narrow gap in r²SCAN+rVV10 of a compound of Sb, Te, Hg or Tl can be too wide as well as too narrow.", "With spin–orbit coupling a gap in r²SCAN+rVV10 is usually too narrow, so it needn't be nearer the real one than the gap without."], "caution": "Some of these results are doubtful; see the notes after them.", "values": {"formation_energy_eV_per_atom": -0.686, "energy_above_hull_meV_per_atom": 45, "cohesive_energy_eV_per_atom": 2.26, "band_gap_eV": 0.69, "gap_is_direct": false, "least_direct_gap_eV": 0.9, "density_g_per_cm3": 5.63, "volume_Å3_per_atom": 34.3, "magnetic_order": "none", "formation_energy_with_spin_orbit_eV_per_atom": -0.692, "band_gap_with_spin_orbit_eV": 0.56, "least_direct_gap_with_spin_orbit_eV": 0.83, "dimensions_of_bonding": 3, "is_polar": false, "nearest_neighbours_Å": {"Hg–Se": 2.63, "Hg–Te": 2.82, "K–Se": 3.2}, "neighbours": {"K": "2 Se at 3.20 Å (91° apart), 5 Te (2 at 3.65, 2 at 4.05 and 1 at 4.14 Å) and 5 Hg (2 at 4.12, 2 at 4.15 and 1 at 4.23 Å)", "Hg": "1 Se at 2.63 Å and 3 Te (2 at 2.82 and 1 at 3.09 Å) [HgSeTe₃ tetrahedron, angles 101 to 118°]", "Te": "3 Hg (2 at 2.82 and 1 at 3.09 Å) and 5 K (2 at 3.65, 2 at 4.05 and 1 at 4.14 Å)", "Se": "2 Hg at 2.63 Å (180° apart) and 4 K at 3.20 Å"}, "shortest_distances_of_other_pairs_Å": {"Hg–Hg": 3.65}, "lowest_mixture_of_other_formulas": [{"formula": "K2Hg3Te4", "space_group": "Pbcn", "share_of_atoms": 0.643, "formation_energy_eV_per_atom": -0.582, "structure_is_by_analogy": true}, {"formula": "K2HgSe2", "space_group": "Pbam", "share_of_atoms": 0.357, "formation_energy_eV_per_atom": -0.997, "structure_is_from": "our own calculations"}], "energy_above_that_mixture_meV_per_atom": 45}, "structure": {"cell": {"a": 15.144, "b": 4.58, "c": 8.391, "beta": 124.4}, "sites": [["K", "4i", 0.4449, 0, 0.1967], ["Hg", "4i", 0.2007, 0, 0.2974], ["Te", "4i", 0.1739, 0, 0.6359], ["Se", "2a", 0, 0, 0]], "relaxed_in": "r²SCAN+rVV10", "before_relaxation": {"source": "a calculated one from the Alexandria database", "space_group": "C2/m", "cell": {"a": 15.152, "b": 4.656, "c": 8.688, "beta": 122.96}, "sites": [["K", "4i", 0.4477, 0, 0.198], ["Hg", "4i", 0.1977, 0, 0.2964], ["Te", "4i", 0.1738, 0, 0.6281], ["Se", "2a", 0, 0, 0]]}}, "notes_on_the_results": {"notes": ["DFT reaches this structure both by itself and after a learned potential has taken the relaxation's first steps. No distortion of lower symmetry was looked for, except any that an order of spins or orbitals brings, so the crystal may be unstable against one.", "With a gap as narrow as this crystal's, r²SCAN+rVV10 can put the wrong valley lowest, as it does in Ge.", "Through its 3 Te and 1 Se, Hg shares edges with 2 Hg, and corners with 3 Hg (Hg–Te/Se–Hg 108 to 180°). That count leaves out K.", "The formation energy is relative to bcc K, solid Hg, trigonal Te and trigonal Se.", "No moments survive from a start with parallel spins.", "The band gap is indirect, from Γ to a point near k = (0.76, 0, 0.22). The least direct gap lies at a point near k = (0.73, 0, 0.25). Here k is in the reciprocal axes of the conventional cell."], "on_the_method": {"known_error": "On compounds with a large volume per atom in our tests, it missed measured formation enthalpies by 0.06 eV per atom and volumes by 1.7% on average. Its competing phases and elements may have used any of our builds. Put on one zero, their energies agreed within 0.13 meV per atom in nine of ten, but about one magnetic run in fifty ended in another state."}}, "run_times": {"relaxation_and_ground_state": ["The learned potential PET-MAD, first guess at the structure, which DFT may not use (7 atoms): 12 s on 4 vCPUs (AMD EPYC).", "r²SCAN+rVV10 single point, 7 runs (7 atoms): from 14 s (48 k-points) to 44 s (192 k-points) on 4 vCPUs (Intel Xeon), summing to 3.2 min.", "r²SCAN+rVV10 relaxation, 2 runs (7 atoms, 80 k-points): 11 s (5 steps) and 24 s (7 steps) on 16 vCPUs (Intel Xeon).", "r²SCAN+rVV10 relaxation (7 atoms, 45 k-points, 4 steps): 23 s on 4 vCPUs (Intel Xeon).", "r²SCAN+rVV10 single point with band energies (7 atoms, 108 k-points, bands at 169 k-points): 15 s on 16 vCPUs (Intel Xeon).", "r²SCAN+rVV10 single point with band energies, 2 runs (7 atoms, 108 k-points): 18 s (bands at 20 k-points) and 25 s (bands at 32 k-points) on 4 vCPUs (Intel Xeon).", "r²SCAN+rVV10+SOC single point with band energies, 2 runs (7 atoms, 48 k-points): 7 s (with a search for the band edges over many further k-points) and 10 s (bands at 14 k-points) on 16 vCPUs.", "Together these used 36 vCPU-minutes."]}}